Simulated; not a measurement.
{"formula": "BaAsS3", "space_group": "P2_1/c", "property": "effective masses", "method": {"name": "r²SCAN+rVV10 without spin–orbit coupling or phonons, as the bare bands' conductivity masses, averaged over each edge's carriers at 300 K", "program": "The DFT code and BoltzTraP2 26.3.1", "known_error": "In our tests against HSE06 with spin–orbit coupling, r²SCAN's mean masses were 8% off for the electrons of 12 semiconductors and 13% off for the holes of nine, which were mostly too light."}, "notes": ["A carrier's mass is the harmonic mean over directions.", "The distance to the next band is the least at one k-point, among the states within 0.1 eV of the edge.", "Coordinates of k are in the reciprocal axes of the conventional cell.", "The remaining notes are on the crystal's structure and ground state.", "The gap in r²SCAN+rVV10 is typically 20 to 30% too narrow, by our tests."], "values": {"electron_mass_mₑ": 2.7, "electron_masses_by_direction_mₑ": {"at 25° from the normal to the bc plane": 1.2, "along b": 5.1, "at 5° from [10−1]": 11}, "electron_density_of_states_mass_mₑ": 5.5, "effective_density_of_conduction_states_at_300_K_per_cm3": 3.2e+20, "conduction_bottom_at": "zone-boundary point k = (0.5, 0, 0)", "distance_to_the_next_conduction_band_eV": 0.0, "hole_mass_mₑ": 2.2, "hole_masses_by_direction_mₑ": {"at 19° from the normal to the ab plane": 1.4, "at 19° from a": 2.4, "along b": 4.4}, "hole_density_of_states_mass_mₑ": 4.3, "effective_density_of_valence_states_at_300_K_per_cm3": 2.2e+20, "valence_top_at": "near k = (0.43, 0, −0.36)", "distance_to_the_next_valence_band_eV": 0.0}, "structure": {"cell": {"a": 6.866, "b": 7.967, "c": 11.944, "beta": 123.69}, "sites": [["Ba", "4e", 0.2004, 0.1068, 0.247], ["As", "4e", 0.1303, 0.6149, 0.0685], ["S", "4e", 0.1118, 0.1971, 0.95], ["S", "4e", 0.2972, 0.6976, 0.9698], ["S", "4e", 0.3517, 0.5114, 0.2665]], "relaxed_in": "r²SCAN+rVV10", "starting_structure": "a calculated one from the Alexandria database"}, "ground_state": {"method": "r²SCAN+rVV10", "program": "dft", "energy_above_hull_meV_per_atom": 5, "magnetic_order": "none"}, "run_times": {"this_property": ["r²SCAN+rVV10 single point with band energies, 6 runs (20 atoms, 24 k-points): from 13 s (bands at 33 k-points) to 42 s (bands at 320 k-points) on 16 vCPUs (AMD EPYC), summing to 3.0 min.", "r²SCAN+rVV10 single point with band energies (20 atoms, 24 k-points, bands at 2 k-points): 15 s on 4 vCPUs (AMD EPYC).", "BoltzTraP2, band interpolation and Boltzmann transport (20 atoms, 8 bands, 575 irreducible k-points): 12 s on 4 vCPUs (AMD EPYC).", "Together these used 50 vCPU-minutes."]}}